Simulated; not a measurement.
{"formula": "BaZn2SnGe", "space_group": "I4mm", "property": "plasma frequency and Fermi velocity", "method": {"name": "r²SCAN", "program": "The DFT code and BoltzTraP2 26.3.1", "known_error": "In our tests on 28 metals, its plasma frequencies missed the measured ones by 13% in the median and were mostly too high, most of all in the magnets Fe and FeSn, at 1.7 and 2.6 times the measured."}, "notes": ["BoltzTraP2 interpolated the bands from 2767 irreducible k-points. The sums over the Fermi surface are at 300 K, without spin–orbit coupling. The plasma frequency is Drude's, unscreened. All electrons are taken to have one mean free path λ, which isn't calculated. Correlations that make electrons heavier are left out."], "values": {"plasma_frequency_eV": 3.39, "rms_fermi_velocity_1e5_m_per_s": 7.76, "resistivity_times_mean_free_path_1e-16_ohm_m2": 35.0, "lowest_plasma_frequency_eV": 2.64, "highest_plasma_frequency_eV": 3.71, "resistivity_times_mean_free_path_along_best_axis_1e-16_ohm_m2": 30.4, "resistivity_times_mean_free_path_along_worst_axis_1e-16_ohm_m2": 49.8}, "structure": {"cell": {"a": 4.681, "c": 10.848}, "sites": [["Ba", "2a", 0, 0, 0], ["Zn", "4b", 0, 0.5, 0.2396], ["Sn", "2a", 0, 0, 0.3716], ["Ge", "2a", 0, 0, 0.6244]], "relaxed_in": "r²SCAN", "starting_structure": "a calculated one from the Open Quantum Materials Database"}, "ground_state": {"method": "r²SCAN", "program": "dft", "energy_above_hull_meV_per_atom": 23, "magnetic_order": "none"}, "notes_on_the_results": {"notes": ["The plasma frequency is 3.71 eV in the ab plane and 2.64 along c, with a root mean square of 3.39. On their own k-mesh, these sums have 0.17 states per eV and atom at the Fermi level.", "The resistivity times λ is 30.4 × 10⁻¹⁶ Ω m² in the ab plane and 49.8 along c, with a harmonic mean of 35.0."]}, "run_times": {"this_property": ["r²SCAN single point with band energies, 6 runs (5 atoms, 400 k-points): from 13 s (bands at 66 k-points) to 36 s (bands at 320 k-points) on 4 vCPUs (AMD EPYC), summing to 3.0 min.", "r²SCAN single point with band energies, 3 runs (5 atoms, 400 k-points): from 10 s (bands at 399 k-points) to 37 s (bands at 2,767 k-points) on 16 vCPUs (AMD EPYC), summing to 65 s.", "BoltzTraP2, band interpolation and Boltzmann transport, 5 runs (5 atoms, 4 bands): from 5 s (66 irreducible k-points) to 76 s (2,767 irreducible k-points) on 4 vCPUs (AMD EPYC), summing to 1.9 min.", "Together these used 37 vCPU-minutes."]}}